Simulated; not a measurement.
{"formula": "Na2ZrGe2O7", "space_group": "P-1", "property": "effective masses", "method": {"name": "r²SCAN without spin–orbit coupling or phonons, as the bare bands' conductivity masses, averaged over each edge's carriers at 300 K", "program": "The DFT code and BoltzTraP2 26.3.1", "known_error": "We have no test on bands as narrow as its holes', whose masses depend strongly on the functional, and whose real carriers often hop as small polarons, while in our tests the electrons' masses of 12 semiconductors were 8% off HSE06's."}, "notes": ["A carrier's mass is the harmonic mean over directions.", "The distance to the next band is the least at one k-point, among the states within 0.1 eV of the edge.", "The remaining notes are on the crystal's structure and ground state.", "The gap in r²SCAN is typically 20 to 30% too narrow, by our tests."], "structure": {"cell": {"a": 5.641, "b": 6.65, "c": 9.157, "alpha": 70.23, "beta": 89.02, "gamma": 87.21}, "sites": [["Na", "2i", 0.2255, 0.4085, 0.1192], ["Na", "2i", 0.2699, 0.1571, 0.5055], ["Zr", "2i", 0.2678, 0.8014, 0.2771], ["Ge", "2i", 0.1977, 0.5529, 0.6644], ["Ge", "2i", 0.2755, 0.8536, 0.8561], ["O", "2i", 0.0471, 0.0202, 0.7532], ["O", "2i", 0.1021, 0.504, 0.3409], ["O", "2i", 0.2149, 0.5928, 0.8493], ["O", "2i", 0.2517, 0.7906, 0.5142], ["O", "2i", 0.2793, 0.7969, 0.0545], ["O", "2i", 0.4026, 0.3504, 0.6693], ["O", "2i", 0.4461, 0.0905, 0.2301]], "relaxed_in": "r²SCAN", "starting_structure": "a calculated one from the Materials Project"}, "values": {"electron_mass_mₑ": 0.5, "electron_masses_by_direction_mₑ": {"at 18° from the normal to the ab plane": 0.46, "at 16° from a": 0.5, "at 19° from b": 0.55}, "electron_density_of_states_mass_mₑ": 0.49, "effective_density_of_conduction_states_at_300_K_per_cm3": 8.6e+18, "conduction_bottom_at": "Γ", "distance_to_the_next_conduction_band_eV": 0.99, "hole_mass_mₑ": 5.3, "hole_masses_by_direction_mₑ": {"at 19° from [101]": 2.9, "at 27° from [1−10]": 5.7, "at 18° from [110]": 25}, "hole_density_of_states_mass_mₑ": 7.3, "effective_density_of_valence_states_at_300_K_per_cm3": 4.9e+20, "valence_top_at": "Γ", "distance_to_the_next_valence_band_eV": 0.05}, "ground_state": {"method": "r²SCAN", "program": "dft", "energy_above_hull_meV_per_atom": 0, "magnetic_order": "none"}, "run_times": {"this_property": ["r²SCAN single point with band energies, 5 runs (24 atoms, 36 k-points): from 16 s (bands at 100 k-points) to 28 s (bands at 320 k-points) on 16 vCPUs (AMD EPYC), summing to 2.0 min.", "BoltzTraP2, band interpolation and Boltzmann transport (24 atoms, 7 bands, 633 irreducible k-points): 8 s on 4 vCPUs (AMD EPYC).", "Together these used 32 vCPU-minutes."]}}